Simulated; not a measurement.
{"formula": "La5Ru2Bi", "space_group": "I4/mcm", "property": "relaxed structure and formation energy", "method": {"name": "r²SCAN", "program": "dft", "known_error": "On alloys and other crystals with few anions or none in our tests, it missed measured formation enthalpies by 0.05 eV per atom and volumes by 1.5% on average. Its competing phases and elements may have used any of our builds. Put on one zero, their energies agreed within 0.13 meV per atom in nine of ten, but about one magnetic run in fifty ended in another state."}, "notes": ["The values with spin–orbit coupling rest on a further run, with no atom moved. All the others leave it out.", "The hull is built from a list of measured and predicted phases of these elements, in the same method. Most of those were relaxed by a learned potential and then loosely by DFT, which in a few left the potential's cell as it was.", "In our tests the cohesive energies of 22 transition metals missed by 0.4 eV per atom on average, and a compound carries its elements' errors in proportion.", "Without spin–orbit coupling, which lowers free atoms of Tl, Pb, Bi and Po, the cohesive energy is too high.", "The states at the Fermi level are averaged over about 0.1 eV.", "A label such as La1 counts that element's sites, in the structure's order.", "The formation energy is relative to double hcp La, hcp Ru and rhombohedral Bi."], "caution": "Some of these results are doubtful; see the notes after them.", "values": {"formation_energy_eV_per_atom": -0.544, "energy_above_hull_meV_per_atom": 46, "cohesive_energy_eV_per_atom": 4.86, "band_gap_eV": 0.0, "states_at_fermi_level_per_eV_per_atom": 0.79, "unenhanced_sommerfeld_coefficient_mJ_per_K2_per_mol_of_atoms": 1.85, "density_g_per_cm3": 7.58, "volume_Å3_per_atom": 30.29, "magnetic_order": "none", "formation_energy_with_spin_orbit_eV_per_atom": -0.534, "band_gap_with_spin_orbit_eV": 0.0, "states_at_fermi_level_with_spin_orbit_per_eV_per_atom": 0.79, "dimensions_of_bonding": 3, "is_polar": false, "nearest_neighbours_Å": {"La–Ru": 2.54, "La–Bi": 3.52}, "neighbours": {"La1": "4 Ru at 3.00 Å, 2 Bi at 3.52 Å and 8 La at 3.64 Å", "La2": "3 Ru (1 at 2.54 and 2 at 3.45 Å), 2 Bi at 3.56 Å and 4 La (1 at 3.63, 2 at 3.64 and 1 at 3.66 Å)", "Ru": "8 La (2 at 2.54, 2 at 3.00 and 4 at 3.45 Å, the nearest two 92° apart)", "Bi": "10 La (2 at 3.52 and 8 at 3.56 Å)"}, "lowest_mixture_of_other_formulas": [{"formula": "La3RuBi", "space_group": "Pnma", "share_of_atoms": 0.625, "formation_energy_eV_per_atom": -0.752, "structure_is_by_analogy": true}, {"formula": "La2Ru", "space_group": "Pnma", "share_of_atoms": 0.375, "formation_energy_eV_per_atom": -0.319, "structure_is_from": "OQMD"}], "energy_above_that_mixture_meV_per_atom": 46}, "structure": {"cell": {"a": 8.301, "c": 14.064}, "sites": [["La", "4c", 0, 0, 0], ["La", "16l", 0.1546, 0.6546, 0.1302], ["Ru", "8h", 0.3049, 0.8049, 0], ["Bi", "4a", 0, 0, 0.25]], "relaxed_in": "r²SCAN", "before_relaxation": {"source": "a calculated one from the Alexandria database", "space_group": "I4/mcm", "cell": {"a": 8.126, "c": 14.193}, "sites": [["La", "4c", 0, 0, 0], ["La", "16l", 0.1581, 0.6581, 0.1303], ["Ru", "8h", 0.3543, 0.8543, 0], ["Bi", "4a", 0, 0, 0.25]]}}, "notes_on_the_results": {"notes": ["DFT reaches this structure both by itself and after a learned potential has taken the relaxation's first steps. No distortion of lower symmetry was looked for, except any that an order of spins or orbitals brings, so the crystal may be unstable against one.", "The crystal's relaxation moved far from the starting structure.", "Another structure of this formula, one from Alexandria in space group I4/mcm too but with its atoms arranged differently, lies 8 meV per atom above the crystal.", "No lower state came from starting with parallel or opposed spins."]}, "run_times": {"relaxation_and_ground_state": ["The learned potential PET-MAD, first guess at the structure, which DFT may not use (16 atoms): 11 s on 4 vCPUs (AMD EPYC).", "r²SCAN single point, 12 runs (16 atoms): from 16 s (75 k-points, light settings) to 41 s (3×3×3 k-mesh, spin-polarised) on 4 vCPUs (AMD EPYC), summing to 6.4 min.", "r²SCAN single point, 7 runs (spin-polarised, light settings): from 18 s to 32 s (both of those: 16 atoms, 75 k-points) on 16 vCPUs (AMD EPYC), summing to 2.7 min.", "r²SCAN relaxation, 4 runs (16 atoms): from 22 s (32 k-points, spin-polarised, 3 steps) to 36 s (5×5×5 k-mesh, 12 steps) on 16 vCPUs (AMD EPYC), summing to 1.8 min.", "r²SCAN single point with band energies (16 atoms, 5×5×5 k-mesh, bands at 61 k-points): 23 s on 16 vCPUs (AMD EPYC).", "r²SCAN single point with density of states (16 atoms, 75 k-points, 600-point k-mesh for the density of states): 18 s on 16 vCPUs (AMD EPYC).", "r²SCAN+SOC single point with density of states (16 atoms, 75 k-points, 600-point k-mesh for the density of states): 93 s on 16 vCPUs (AMD EPYC).", "Together these used 2.2 vCPU-hours."]}}